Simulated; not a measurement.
{"material": "amorphous Sb₄₉Te₃₂S₁₉", "nominal_atomic_percent": {"S": 19.0, "Sb": 49.0, "Te": 32.0}, "how_its_cells_were_made": "A learned potential (a NEP) cooled 6 melts of about 100 atoms (starting temperature 1200 K) at 0.7 to 2.1 K/ps, under 0.3 GPa, and another, PET-MAD, annealed them. VASP, in r²SCAN+rVV10 without spin, then relaxed each glass's atoms and volume at 0 K. The melts were cooled under a load, which was chosen to bring six trial glasses near their measured densities. So fast a quench leaves more disorder than a real glass has, and the composition may really crystallise or unmix.", "cell": "Number 4 of 6. One cell's values scatter about the glass's.", "atoms_in_the_cell": {"S": 19, "Sb": 50, "Te": 33}, "structure": {"method": "A learned potential's quench, last relaxed in r²SCAN+rVV10 by our DFT code.", "cubic_cell_side_angstrom": 14.843, "positions_angstrom": {"S": [[1.65, 11.05, 2.71], [9.91, 2.39, 12.7], [0.48, 13.9, 7.74], [3.22, 3.74, 1.14], [7.04, 12.56, 0.93], [13.27, 14.38, 12.98], [1.9, 9.23, 12.49], [10.3, 14.43, 10.26], [12.98, 2.94, 14.17], [3.66, 0.5, 9.14], [6.69, 13.57, 8.11], [12.41, 7.85, 9.03], [10.04, 3.46, 1.44], [11.16, 9.06, 2.39], [10.37, 12.72, 14.59], [9.4, 14.66, 2.51], [4.68, 10.56, 14.18], [10.28, 7.86, 12.18], [0.64, 12.4, 10.91]], "Sb": [[10.93, 1.71, 0.04], [9.97, 1.38, 8.51], [14.77, 9.08, 10.94], [12.42, 14.58, 5.6], [3.79, 5.94, 6.4], [5.53, 5.96, 1.13], [7.18, 0.2, 0.96], [0.84, 3.75, 0.29], [11.93, 6.28, 5.33], [2.98, 11.43, 12.64], [8.23, 5.26, 7.48], [6.01, 9.04, 12.69], [11.59, 5.41, 0.68], [14.13, 5.37, 2.21], [14.52, 9.36, 1.52], [8.85, 0.24, 12.11], [5.0, 3.95, 4.7], [12.48, 5.41, 8.6], [2.31, 8.24, 0.82], [10.03, 11.08, 9.49], [1.62, 3.43, 8.56], [5.52, 14.13, 10.22], [13.54, 13.73, 9.43], [9.98, 8.1, 9.59], [6.6, 5.31, 11.6], [2.04, 12.37, 8.91], [0.99, 6.25, 10.87], [4.24, 2.95, 13.87], [10.3, 6.81, 2.89], [2.17, 14.77, 3.14], [12.71, 13.45, 0.51], [6.48, 2.65, 6.85], [8.32, 1.66, 4.84], [4.4, 0.56, 6.76], [3.65, 8.16, 9.29], [5.27, 8.38, 6.7], [3.12, 12.75, 1.33], [10.21, 10.16, 13.51], [7.15, 11.1, 8.04], [7.42, 8.54, 4.44], [0.94, 6.39, 13.87], [13.15, 2.13, 11.81], [11.48, 10.01, 4.68], [0.96, 12.49, 4.59], [9.62, 14.33, 6.32], [8.94, 6.01, 13.21], [3.15, 9.18, 4.77], [9.41, 12.31, 2.02], [0.88, 14.46, 13.53], [5.39, 12.42, 3.18]], "Te": [[4.48, 0.08, 14.25], [13.22, 5.1, 11.37], [4.66, 10.64, 10.34], [14.28, 11.33, 14.32], [13.79, 8.51, 5.17], [5.71, 0.64, 3.31], [6.92, 1.67, 10.66], [11.99, 11.11, 11.58], [13.77, 3.62, 4.39], [1.15, 9.63, 8.35], [9.59, 7.79, 6.51], [12.44, 12.39, 3.42], [2.16, 2.23, 6.04], [10.1, 3.75, 6.01], [5.11, 9.42, 2.72], [7.65, 7.84, 0.23], [9.61, 4.72, 9.92], [7.8, 11.32, 5.38], [0.43, 5.85, 7.64], [12.79, 1.57, 8.08], [13.31, 7.73, 14.22], [3.6, 12.15, 5.69], [4.16, 4.65, 8.92], [7.15, 5.48, 3.65], [12.35, 11.69, 7.81], [8.02, 11.14, 12.05], [6.8, 3.62, 0.04], [6.64, 7.5, 9.82], [2.35, 6.66, 3.21], [4.37, 6.36, 13.08], [11.92, 1.68, 3.57], [1.13, 1.89, 11.84], [0.18, 0.75, 1.33]]}}, "density": {"method": "The volume that VASP's r²SCAN+rVV10 gave after the learned potential's quench.", "known_error": "It was about 4% under the measured density in 32 chalcogenide glasses and films.", "g_per_cm3": 5.54}, "thermal_conductivity": {"method": "Calculated by the harmonic theory of Allen and Feldman, in r²SCAN+rVV10 without spin, by our plane-wave PAW DFT code. That relaxed the cell's atoms again at its volume, to 0.003 eV/Å, and found its force constants by perturbation theory, at 300 eV and Γ. They were interpolated to 4×4×4 wavevectors. The long-ranged forces of the Born charges are left out in this cell, where the filled and empty levels at that k-point, which may be a defect's, lie within 0.5 eV, and the levels there are smeared by 0.05 eV. A mode's diffusivity sums its couplings to the others by the heat flux, and we gave that sum's delta function a Gaussian's standard deviation of 0.31 meV, which is four spacings of the lower half of the modes. The modes have Bose–Einstein statistics, and the structure is frozen at every temperature. Anharmonicity, the long free paths of sound waves, any electrons' heat and a film's interfaces are left out.", "known_error": "It usually reads low, and it failed its check on changes. For about 35 chalcogenide glasses and films at room temperature, it gave a median of about 0.75 of the measured value, and 0.6 to 1.15 for eight in ten. Most bulk selenides read about 0.7, as did Ge₂Sb₂Te₅, the best-measured film, while one laboratory's films and two Te-rich glasses mostly read high. It followed the changes among bulk Ge–Ga–Se glasses, but among like tellurides it did worse than assuming none. Other temperatures are unchecked, and many such glasses soften or crystallise below 600 K.", "at_300_k_w_per_m_k": 0.172, "along_x_y_and_z_at_300_k_w_per_m_k": [0.18, 0.178, 0.157], "by_temperature_w_per_m_k": {"100 K": 0.16, "150 K": 0.167, "200 K": 0.17, "250 K": 0.171, "300 K": 0.172, "400 K": 0.173, "500 K": 0.173, "600 K": 0.173}}, "notes_on_the_results": {"remarks": ["2 of the 6 melts showed Bragg peaks at first, and ended amorphous only when cooled again, faster."]}, "run_times": ["r²SCAN+rVV10 relaxation, perturbation theory and Allen–Feldman sums in our DFT code (102 atoms): 2,493 s on 16 vCPUs (AMD EPYC)."]}